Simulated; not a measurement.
{"formula": "Ni3Ga7", "space_group": "Im-3m", "property": "phonon spectrum", "method": {"name": "harmonic phonons by finite displacements in r²SCAN", "program": "The DFT code for the forces and phonopy 4.13 for the interpolation, with our own scripts for the force constants and sums", "known_error": "In our tests on crystals that r²SCAN makes metals without moments, the entropy at 298 K was typically 2% from the measured one and at worst 13% too low (13 crystals), the highest optical frequency at Γ, without any longitudinal shift, typically 4% and at worst 14% (14), and the zone's boundary wasn't tested."}, "notes": ["The force constants are from frozen waves at 3 distinct wavevectors, on a superlattice that is at least 14 Å across.", "The electrons are smeared by 0.15 eV, which weakens any anomaly that comes from the Fermi surface.", "The sums over the modes are given whether or not the crystal survives to each temperature, and leave out anharmonicity, thermal expansion and the electrons' part.", "The k-points can move a metal's low modes far: in our tests a denser mesh raised one by half in one metal, and made a large imaginary one real in another.", "An instability that the Fermi surface causes between the calculated wavevectors could be missed, as could a weak one to a uniform strain.", "The Debye temperature is that of a Debye spectrum with the same mean frequency, and can lie far from the usual one, which rests on the sound waves.", "The dispersion's lines are in the reciprocal axes of the conventional cell, and run from Γ up to the wave that doubles the primitive cell. A point with * is interpolated, which is least sure for the lowest branches, and can make a real mode imaginary.", "The remaining notes are on the crystal's structure and ground state.", "A real form can lie above another if it is made at high pressure or temperature. DFT can also misrank two forms, as r²SCAN puts rutile above anatase, and hcp Co above bcc."], "caution": "The crystal's structure or ground state is in some doubt; see the notes after the results.", "values": {"has_imaginary_modes": false, "highest_frequency_cm-1": 303, "optical_frequencies_at_gamma_cm-1": [62, 62, 62, 69, 82, 82, 82, 103, 103, 103, 106, 106, 106, 109, 109, 109, 126, 126, 136, 136, 136, 140, 140, 140, 156, 156, 159, 159, 159, 162, 162, 162, 183, 183, 183, 190, 209, 209, 209, 212, 212, 212, 214, 214, 214, 218, 218, 221, 231, 231, 231, 263, 269, 269, 269, 289, 289], "frequencies_at_zone_boundary_cm-1": {"H": [52, 52, 52, 67, 67, 67, 72, 72, 72, 77, 77, 77, 99, 99, 99, 108, 108, 108, 109, 109, 109, 112, 112, 124, 124, 124, 145, 154, 154, 154, 157, 158, 158, 186, 186, 186, 188, 188, 188, 193, 207, 207, 207, 211, 211, 211, 212, 212, 214, 214, 214, 224, 224, 224, 269, 269, 270, 270, 270, 303], "N": [53, 56, 61, 63, 68, 74, 76, 81, 82, 82, 86, 87, 91, 94, 97, 105, 105, 106, 116, 118, 122, 122, 131, 136, 136, 138, 142, 144, 147, 151, 158, 159, 165, 166, 176, 178, 179, 182, 183, 199, 204, 205, 206, 209, 210, 213, 215, 217, 219, 221, 223, 230, 246, 248, 249, 249, 269, 277, 290, 293]}, "dispersion_cm-1": {"(ζ, 0, 0)": {"ζ = 0": [0, 0, 0, 62, 62, 62, 69, 82, 82, 82, 103, 103, 103, 106, 106, 106, 109, 109, 109, 126, 126, 136, 136, 136, 140, 140, 140, 156, 156, 159, 159, 159, 162, 162, 162, 183, 183, 183, 190, 209, 209, 209, 212, 212, 212, 214, 214, 214, 218, 218, 221, 231, 231, 231, 263, 269, 269, 269, 289, 289], "ζ = 1/2*": [45, 45, 57, 60, 60, 74, 80, 81, 81, 87, 89, 89, 97, 97, 98, 102, 103, 103, 105, 119, 120, 125, 125, 130, 140, 141, 141, 143, 158, 158, 158, 160, 166, 167, 167, 173, 187, 187, 188, 202, 208, 208, 208, 209, 210, 210, 211, 213, 218, 218, 225, 226, 226, 247, 251, 269, 269, 270, 284, 296], "ζ = 1": [52, 52, 52, 67, 67, 67, 72, 72, 72, 77, 77, 77, 99, 99, 99, 108, 108, 108, 109, 109, 109, 112, 112, 124, 124, 124, 145, 154, 154, 154, 157, 158, 158, 186, 186, 186, 188, 188, 188, 193, 207, 207, 207, 211, 211, 211, 212, 212, 214, 214, 214, 224, 224, 224, 269, 269, 270, 270, 270, 303]}, "(ζ, ζ, 0)": {"ζ = 0": [0, 0, 0, 62, 62, 62, 69, 82, 82, 82, 103, 103, 103, 106, 106, 106, 109, 109, 109, 126, 126, 136, 136, 136, 140, 140, 140, 156, 156, 159, 159, 159, 162, 162, 162, 183, 183, 183, 190, 209, 209, 209, 212, 212, 212, 214, 214, 214, 218, 218, 221, 231, 231, 231, 263, 269, 269, 269, 289, 289], "ζ = 1/4*": [34, 41, 58, 61, 64, 64, 72, 81, 83, 83, 95, 97, 98, 98, 100, 101, 105, 106, 107, 122, 124, 131, 133, 137, 141, 144, 149, 151, 151, 156, 156, 157, 161, 161, 163, 182, 183, 185, 187, 203, 207, 208, 209, 210, 211, 212, 215, 216, 216, 218, 224, 228, 237, 240, 255, 263, 269, 276, 289, 291], "ζ = 1/2": [53, 56, 61, 63, 68, 74, 76, 81, 82, 82, 86, 87, 91, 94, 97, 105, 105, 106, 116, 118, 122, 122, 131, 136, 136, 138, 142, 144, 147, 151, 158, 159, 165, 166, 176, 178, 179, 182, 183, 199, 204, 205, 206, 209, 210, 213, 215, 217, 219, 221, 223, 230, 246, 248, 249, 249, 269, 277, 290, 293]}, "(ζ, ζ, ζ)": {"ζ = 0": [0, 0, 0, 62, 62, 62, 69, 82, 82, 82, 103, 103, 103, 106, 106, 106, 109, 109, 109, 126, 126, 136, 136, 136, 140, 140, 140, 156, 156, 159, 159, 159, 162, 162, 162, 183, 183, 183, 190, 209, 209, 209, 212, 212, 212, 214, 214, 214, 218, 218, 221, 231, 231, 231, 263, 269, 269, 269, 289, 289], "ζ = 1/2*": [45, 61, 61, 71, 71, 71, 75, 75, 75, 88, 88, 88, 98, 98, 98, 98, 103, 103, 122, 122, 129, 129, 129, 130, 147, 147, 151, 151, 151, 152, 152, 152, 164, 164, 164, 166, 166, 166, 197, 197, 197, 200, 205, 211, 211, 211, 219, 219, 219, 229, 229, 246, 246, 246, 249, 249, 249, 289, 289, 289], "ζ = 1": [52, 52, 52, 67, 67, 67, 72, 72, 72, 77, 77, 77, 99, 99, 99, 108, 108, 108, 109, 109, 109, 112, 112, 124, 124, 124, 145, 154, 154, 154, 157, 158, 158, 186, 186, 186, 188, 188, 188, 193, 207, 207, 207, 211, 211, 211, 212, 212, 214, 214, 214, 224, 224, 224, 269, 269, 270, 270, 270, 303]}}, "density_of_states": {"bin_width_cm-1": 20, "percent_of_modes": [0, 0, 4, 8, 11, 9, 9, 11, 7, 6, 16, 6, 4, 4, 4, 0]}, "mean_frequency_cm-1": 158, "mean_frequency_by_element_cm-1": {"Ni": 201, "Ga": 140}, "debye_temperature_of_the_mean_frequency_K": 304, "widest_gap_cm-1": 0, "zero_point_energy_meV_per_atom": 29.4, "vibrational_free_energy_meV_per_atom": {"50 K": 29, "100 K": 25, "200 K": 5, "298 K": -26, "600 K": -165, "1000 K": -408}, "vibrational_entropy_J_per_K_mol_atoms": {"50 K": 3.7, "100 K": 12.1, "200 K": 25.7, "298 K": 34.9, "600 K": 51.8, "1000 K": 64.4}, "isochoric_heat_capacity_J_per_K_mol_atoms": {"50 K": 7.7, "100 K": 16.4, "200 K": 22.1, "298 K": 23.6, "600 K": 24.6, "1000 K": 24.8}, "isochoric_specific_heat_at_298_K_J_per_g_K": 0.355, "mean_on_site_force_constant_N_per_m": {"Ni": 151, "Ga": 96}, "rms_displacement_along_one_axis_at_298_K_Å": {"Ni": 0.075, "Ga": 0.101}, "rms_displacement_along_one_axis_at_0_K_Å": {"Ni": 0.041, "Ga": 0.046}}, "structure": {"cell": {"a": 8.364}, "sites": [["Ni", "12e", 0.3505, 0, 0], ["Ga", "12d", 0.25, 0, 0.5], ["Ga", "16f", 0.1609, 0.1609, 0.1609]], "relaxed_in": "r²SCAN", "starting_structure": "a calculated one from the Materials Project"}, "ground_state": {"method": "r²SCAN", "program": "dft", "energy_above_hull_meV_per_atom": 30, "magnetic_order": "none"}, "notes_on_the_results": {"notes": ["The zone's boundary is listed only where a wave doubles the cell. The softest mode there has 93% of its kinetic energy on Ga. Ga moves furthest.", "The spectrum has no gap wider than 6 cm⁻¹.", "The remaining notes are on the crystal's structure and ground state.", "The crystal lies 30 meV per atom above another structure of this formula, one from our own calculations in space group R-3m."]}, "run_times": {"this_property": ["r²SCAN single point (20 atoms, 6×6×6 k-mesh): 43 s on 4 vCPUs (Intel Xeon).", "r²SCAN single point, 17 runs: from 60 s (20 atoms, 6×6×6 k-mesh) to 3.8 min (40 atoms, 108 k-points) on 16 vCPUs (Intel Xeon), summing to 41 min.", "phonopy, phonon spectrum and thermal properties from given force constants (20 atoms): 1 s on 4 vCPUs (Intel Xeon).", "phonopy, phonon density of states from given force constants (20 atoms): 1 s on 4 vCPUs (Intel Xeon).", "phonopy, phonon dispersion from given force constants (20 atoms): 1 s on 4 vCPUs (Intel Xeon).", "Together these used 11 vCPU-hours."]}}